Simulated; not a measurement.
{"formula": "Mn2PdO6", "space_group": "P-31m", "property": "magnetic ordering temperature, exchange couplings and magnons", "method": {"name": "r²SCAN+U+rVV10 (U = 1.7 eV on Mn) fit to collinear orders' energies, with a classical Monte Carlo", "program": "The DFT code and UppASD 6.0.2", "known_error": "On oxides and fluorides with a U it was mostly too low, and came within a quarter of the measured ordering temperature for 7 of 9 in our first test but only 1 of 11 in a second, where it gave 0.1 to 2 times the measured one, and it was far too high for a ferromagnetic iodide."}, "notes": ["The couplings are from the energies of collinear orders, with the relaxed crystal held. 14 runs were made, in cells of up to 18 atoms. The k-meshes have 45 to 96 points.", "The magnons are from linear spin-wave theory without anisotropy.", "The Curie–Weiss temperature is much rougher than an ordering temperature, and can have the wrong sign where couplings compete.", "A coupling's neighbours are the number of such pairs that an atom of its first site has, on average.", "With the same couplings, quantum spins S would have mean-field and Curie–Weiss temperatures (S + 1)/S times as large as these classical ones.", "With a U the couplings and magnons may still be too strong. Classical spins order too low, which can hide that in the temperature.", "The remaining notes are on the crystal's structure and ground state.", "In our tests on oxides, the gap in r²SCAN with a U missed measured ones by 0.5 eV on average, and was about as often too wide as too narrow.", "r²SCAN+U+rVV10 can choose the wrong magnetic order, or give one to a crystal that really has none."], "values": {"neel_temperature_K": 54, "mean_field_temperature_K": 78, "curie_weiss_temperature_K": -42, "model_keeps_the_order": true, "magnon_bandwidth_meV": 15, "fastest_magnon_speed_km_per_s": 5.7, "slowest_magnon_speed_km_per_s": 1.2, "mean_spins_with_what_they_induce_μB": {"Mn": 3.0}, "chief_couplings": [{"pair": "Mn–Mn", "distance_Å": 2.92, "neighbours": 3, "spins": "opposed", "J_meV": -3.01}, {"pair": "Mn–Mn", "distance_Å": 4.37, "neighbours": 2, "spins": "opposed", "J_meV": 0.08}, {"pair": "Mn–Mn", "distance_Å": 5.05, "neighbours": 6, "spins": "parallel", "J_meV": 0.66}, {"pair": "Mn–Mn", "distance_Å": 5.26, "neighbours": 6, "spins": "parallel", "J_meV": 0.12}, {"pair": "Mn–Mn", "distance_Å": 5.83, "neighbours": 3, "spins": "opposed", "J_meV": -2.21}, {"pair": "Mn–Mn", "distance_Å": 6.68, "neighbours": 6, "spins": "opposed", "J_meV": 0.01}, {"pair": "Mn–Mn", "distance_Å": 7.29, "neighbours": 6, "spins": "parallel", "J_meV": -0.01}]}, "structure": {"cell": {"a": 5.052, "c": 4.375}, "sites": [["Mn", "2c", "1/3", "2/3", 0], ["Pd", "1a", 0, 0, 0], ["O", "6k", 0.3462, 0, 0.2197]], "relaxed_in": "r²SCAN+U+rVV10 (U = 1.7 eV on Mn)", "starting_structure": "a calculated one from the Alexandria database"}, "ground_state": {"method": "r²SCAN+U+rVV10", "program": "dft", "energy_above_hull_meV_per_atom": 78, "magnetic_order": "antiferromagnetic"}, "notes_on_the_results": {"notes": ["They are fitted to E = −Σ J e·e over pairs of unit vectors, so a positive J favours parallel spins. There are 7 couplings, out to 7.3 Å, which take in those of longer bonds. The fit has no separate term for one bond within that reach, at 6.68 Å, so its coupling is either missing or taken in by others. The fit misses the energies by 0.01 meV per spin, where those energies span 16 meV per spin.", "All of one atom's couplings add up to: Mn +20.1 meV. In such a sum each counts as positive where it favours this order. In the model, parallel spins lie 15 meV per spin above this order, with the structure held.", "In the model this order is stable against every small turn, so no spiral, canting or other order lies lower."]}, "run_times": {"this_property": ["r²SCAN+U+rVV10 single point, 14 runs (spin-polarised): from 10 s (9 atoms, 96 k-points) to 34 s (18 atoms, 48 k-points) on 4 vCPUs (AMD EPYC), summing to 4.2 min.", "UppASD, classical Heisenberg Monte Carlo temperature scan with the model's ground state and spin waves (4 spins and 64 couplings per cell, supercells of some thousands of spins): 38 s on 16 vCPUs (AMD EPYC).", "Together these used 27 vCPU-minutes."]}}